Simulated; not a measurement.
{"material": "amorphous Sb₃₅Ag₁₅Se₅₀", "nominal_atomic_percent": {"Ag": 15.0, "Sb": 35.0, "Se": 50.0}, "how_its_cells_were_made": "The learned potential PET-MAD-S 1.6 cooled 6 melts of about 100 atoms (starting temperature 1100 K) at 8.6 to 8.9 K/ps, under 1 GPa and with its pressure corrected to DFT's, to 45% of their starting temperature, and then to 300 K in a few ps. VASP, in r²SCAN+rVV10 without spin, then relaxed each glass's atoms and volume at 0 K. The melts were cooled under a load, which was chosen to bring six trial glasses near their measured densities. So fast a quench leaves more disorder than a real glass has, and the composition may really crystallise or unmix.", "cell": "Number 5 of 6. One cell's values scatter about the glass's.", "atoms_in_the_cell": {"Ag": 15, "Sb": 35, "Se": 50}, "structure": {"method": "A learned potential's quench, last relaxed in r²SCAN+rVV10 by our DFT code.", "cubic_cell_side_angstrom": 14.028, "positions_angstrom": {"Ag": [[7.36, 10.56, 7.89], [0.18, 4.98, 13.43], [13.74, 5.94, 10.67], [1.61, 12.13, 1.57], [5.71, 8.66, 12.49], [9.43, 8.51, 6.96], [12.67, 12.67, 12.76], [11.72, 0.93, 11.25], [0.88, 1.56, 7.71], [4.2, 4.85, 3.63], [4.43, 7.08, 0.48], [2.05, 9.33, 2.22], [3.77, 2.06, 7.76], [10.33, 3.06, 12.82], [9.33, 12.04, 11.14]], "Sb": [[13.37, 9.24, 5.77], [10.25, 1.17, 8.78], [7.36, 9.3, 2.05], [6.03, 1.3, 4.3], [1.73, 12.2, 6.2], [5.36, 7.55, 3.37], [3.18, 1.53, 3.75], [6.91, 12.14, 4.13], [11.98, 10.05, 2.13], [12.62, 0.16, 7.2], [9.76, 0.85, 0.91], [1.65, 13.6, 10.74], [13.98, 5.77, 7.34], [3.23, 5.98, 8.83], [3.73, 1.2, 0.9], [13.88, 6.38, 3.17], [6.32, 7.67, 6.09], [3.15, 3.21, 11.61], [7.65, 1.75, 10.02], [3.83, 10.07, 6.33], [13.09, 8.52, 13.91], [11.47, 11.54, 7.43], [10.77, 12.12, 4.58], [6.65, 13.32, 13.65], [10.28, 5.08, 8.63], [6.95, 6.75, 9.48], [11.81, 9.06, 10.08], [7.16, 4.04, 6.73], [2.38, 9.12, 12.28], [9.96, 4.67, 2.66], [0.46, 2.89, 4.65], [9.11, 8.47, 12.56], [5.31, 12.09, 10.19], [13.43, 1.67, 1.29], [6.65, 3.59, 13.64]], "Se": [[10.69, 2.22, 3.03], [8.9, 3.96, 10.62], [9.37, 12.61, 8.55], [8.51, 6.37, 5.62], [8.47, 8.92, 9.41], [8.34, 9.93, 4.43], [8.63, 12.48, 1.26], [4.7, 3.93, 9.59], [0.57, 10.66, 13.45], [12.09, 13.45, 1.13], [13.19, 12.95, 10.22], [4.46, 12.74, 1.08], [11.94, 7.57, 7.44], [6.99, 1.7, 1.38], [9.84, 3.14, 6.86], [12.65, 4.78, 5.25], [2.85, 13.56, 8.21], [3.09, 12.98, 4.1], [2.95, 10.85, 10.36], [6.86, 3.75, 4.14], [1.4, 7.71, 5.64], [4.77, 0.27, 11.31], [1.37, 0.3, 0.1], [11.01, 10.43, 12.37], [12.14, 5.46, 1.39], [8.77, 13.7, 5.09], [1.17, 7.2, 0.82], [4.6, 5.65, 6.37], [6.18, 1.47, 6.92], [8.94, 4.75, 0.22], [10.94, 6.9, 11.42], [4.2, 9.89, 3.71], [0.29, 8.48, 10.2], [12.87, 2.7, 13.02], [6.87, 6.46, 12.03], [8.99, 0.58, 11.95], [5.73, 11.93, 6.55], [12.62, 4.1, 9.18], [1.12, 2.18, 10.38], [0.16, 10.77, 3.37], [6.85, 11.07, 12.08], [4.66, 8.04, 9.52], [9.47, 8.05, 1.23], [1.62, 4.37, 2.79], [11.58, 8.29, 4.05], [4.65, 4.6, 0.87], [1.96, 3.69, 6.58], [2.16, 5.58, 11.67], [12.63, 13.96, 4.62], [4.13, 9.6, 0.27]]}}, "density": {"method": "The volume that VASP's r²SCAN+rVV10 gave after the learned potential's quench.", "known_error": "It was about 4% under the measured density in 32 chalcogenide glasses and films.", "g_per_cm3": 5.91}, "thermal_conductivity": {"method": "Calculated by the harmonic theory of Allen and Feldman, in r²SCAN+rVV10 without spin, by our plane-wave PAW DFT code. That relaxed the cell's atoms again at its volume, to 0.003 eV/Å, and found its force constants by perturbation theory, at 420 eV and Γ. They were interpolated to 4×4×4 wavevectors, with the long-ranged forces of the Born charges. A mode's diffusivity sums its couplings to the others by the heat flux, and we gave that sum's delta function a Gaussian's standard deviation of 0.32 meV, which is four spacings of the lower half of the modes. The modes have Bose–Einstein statistics, and the structure is frozen at every temperature. Anharmonicity, the long free paths of sound waves, any electrons' heat and a film's interfaces are left out.", "known_error": "It usually reads low, and it failed its check on changes. For about 35 chalcogenide glasses and films at room temperature, it gave a median of about 0.75 of the measured value, and 0.6 to 1.15 for eight in ten. Most bulk selenides read about 0.7, as did Ge₂Sb₂Te₅, the best-measured film, while one laboratory's films and two Te-rich glasses mostly read high. It followed the changes among bulk Ge–Ga–Se glasses, but among like tellurides it did worse than assuming none. Other temperatures are unchecked, and many such glasses soften or crystallise below 600 K.", "at_300_k_w_per_m_k": 0.194, "along_x_y_and_z_at_300_k_w_per_m_k": [0.204, 0.191, 0.185], "by_temperature_w_per_m_k": {"100 K": 0.173, "150 K": 0.185, "200 K": 0.19, "250 K": 0.192, "300 K": 0.194, "400 K": 0.195, "500 K": 0.196, "600 K": 0.196}}, "dielectric_response": {"method": "Perturbation theory in r²SCAN+rVV10 by our DFT code, on one shifted k-point, with the ions' part from the harmonic modes at Γ. One soft mode can dominate that part in a cell.", "known_error": "These weren't checked against measurements, and defect levels in a quenched cell's gap can inflate them. In 99 chalcogenide cells the electronic constant was a median 6% above that of a method in VASP, and the static one 9%. In this cell, the program warned that the k-points may be too few for this response.", "electronic_dielectric_constant": 14.3, "static_dielectric_constant": 34.6, "mean_born_charges_e": {"Ag": 1.18, "Sb": 2.85, "Se": -2.35}}, "run_times": ["r²SCAN+rVV10 relaxation, perturbation theory with a field and Allen–Feldman sums in our DFT code (100 atoms): 3,972 s on 16 vCPUs (AMD EPYC)."]}